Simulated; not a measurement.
{"formula": "LaRh6GeSi3", "space_group": "P-6m2", "property": "orbital make-up of the electronic states", "method": {"name": "r²SCAN, with Löwdin's projections of the states", "program": "our DFT code", "known_error": "In our tests on 61 crystals, our DFT code and VASP agreed within 0.05 eV on a centre and 1 point on a share nine times in ten, but another choice of orbitals often changes a share by 10 to 60% of itself, and typically moves a centre by 0.1 eV, or by 0.3 for an early metal's d and 0.7 for a metal's p."}, "notes": ["Our DFT code projects the states on free atoms' orbitals, made orthogonal by Löwdin's method, and our own script averages over energy, so counts and shares are approximate.", "A shell's centre is the mean energy of the middle 80% of its filled states, over all its element's atoms, and its marks are the means around their 10% and 90% points. Its count includes its share of the bonds, so a formally empty shell has one too.", "Energies are from the Fermi level, and states are counted down to −12 eV, or −17 for La 5d, Ge 4s, Ge 4p and Si 3p. A shell may have gaps between its marks, so its centre is a mean and needn't be a level. Weight in a distant band can pull a mark far out, and the centre too.", "Densities of states are of both spins, and are converged to about 5%, except beside narrow peaks and in dips. Those at the Fermi level are averaged over about 0.1 eV, so beside a steep edge they take in its tail.", "The rest of the states lies in shells that aren't named, such as most elements' outer s, or in no orbital, as between the atoms. Most metals' empty p shells aren't projected on, so their neighbours' counts and shares take in part of that weight.", "The d shell of La is wide enough to take in part of the neighbours' states, so its weight in the filled states and at the Fermi level can be too high.", "The f shell of La is empty in the free atom, so its count is mixed in from other states, and its weight in the filled states and at the Fermi level depends much on the projection."], "values": {"filled_shells": {"La 5d": {"electrons_per_atom": 2.2, "centre_eV": -3.1, "lower_mark_eV": -7.6, "upper_mark_eV": -0.7}, "La 4f": {"electrons_per_atom": 0.2, "centre_eV": -2.04, "lower_mark_eV": -5.0, "upper_mark_eV": -0.6}, "Rh 4d": {"electrons_per_atom": 8.4, "centre_eV": -2.87, "lower_mark_eV": -5.3, "upper_mark_eV": -1.1}, "Ge 4s": {"electrons_per_atom": 1.3, "centre_eV": -9.93, "lower_mark_eV": -10.8, "upper_mark_eV": -4.0}, "Ge 4p": {"electrons_per_atom": 2.7, "centre_eV": -4.64, "lower_mark_eV": -6.2, "upper_mark_eV": -1.8}, "Si 3p": {"electrons_per_atom": 2.6, "centre_eV": -4.14, "lower_mark_eV": -7.6, "upper_mark_eV": -1.3}}, "states_at_the_fermi_level_per_eV_per_atom": 0.32, "mean_states_per_eV_per_atom_in_ranges_from_the_fermi_level": {"−1.5 to 0 eV": 0.73, "−0.3 to 0 eV": 0.35, "0 to 0.3 eV": 0.31, "0 to 1.5 eV": 0.36}, "shares_at_the_fermi_level_percent": {"Rh 4d": 61, "Si 3p": 12, "La 5d": 10, "Ge 4p": 4, "Ge 4s": 2, "La 4f": 1, "the rest": 10}, "states_at_the_fermi_level_per_eV_per_atom_of_its_element": {"La 5d": 0.35, "La 4f": 0.042, "Rh 4d": 0.36, "Ge 4s": 0.054, "Ge 4p": 0.13, "Si 3p": 0.15}}, "structure": {"cell": {"a": 7.059, "c": 3.833}, "sites": [["La", "1a", 0, 0, 0], ["Rh", "3j", 0.5349, 0.4651, 0], ["Rh", "3k", 0.1977, 0.8023, 0.5], ["Ge", "1c", "1/3", "2/3", 0], ["Si", "3k", 0.796, 0.204, 0.5]], "relaxed_in": "r²SCAN", "starting_structure": "a calculated one from the Open Quantum Materials Database"}, "ground_state": {"method": "r²SCAN", "program": "our DFT code", "energy_above_hull_meV_per_atom": 42, "magnetic_order": "none"}, "notes_on_the_results": {"notes": ["Within 1.5 eV of the Fermi level the density of states, per eV and atom and averaged over about 0.1 eV, is highest (1.68) at the lower end of that range. Within 1.5 eV of the Fermi level it is lowest (0.24) at +1.40 eV."]}, "run_times": {"this_property": ["Our DFT code, r²SCAN single point with density of states (11 atoms, 324 k-points, 2,057-point k-mesh for the density of states): 34 s on 16 vCPUs (AMD EPYC)."]}}